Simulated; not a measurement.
{"formula": "NiPd2Sn4", "space_group": "R-3m", "property": "electric field gradients and quadrupole couplings", "method": {"name": "r²SCAN", "program": "our DFT code", "known_error": "In our tests on 74 crystals, 83 quadrupole couplings of various elements lay typically 10% from the measured ones, and within 25% four times in five, though small ones can be far off."}, "notes": ["The gradients are for atoms at rest. Vzz is the tensor's principal value of largest size. A coupling is the size of eQVzz/h, for the isotope's tabulated quadrupole moment Q (Stone, IAEA, INDC(NDS)-0833, 2021). A site's number counts its element's sites in the structure's order.", "Spin–orbit coupling is left out, which can move the gradients at and beside Sn. In our tests it moved some heavy elements' by next to nothing, and Bi's in Bi₂Se₃ by over half.", "The gradient at Pd is what is left of large parts that cancel. In our repeats of gradients over 0.3 × 10²¹ V/m² that passed our other checks, our DFT code's and VASP's sizes differed by over a quarter at 3 of 36 sites of Pd and 12 of 55 of Pt.", "The gradient at Ni is less sure than the known error says. In our repeats of gradients over 0.3 × 10²¹ V/m² that passed our other checks, our DFT code's and VASP's sizes differed by over a quarter at 17 of 48 sites of Ni and 12 of 44 of Ir, against 4% of all others."], "caution": "Some of these results are doubtful; see the notes after them.", "structure": {"cell": {"a": 4.21, "c": 27.664}, "sites": [["Ni", "3a", 0, 0, 0], ["Pd", "6c", 0, 0, 0.0938], ["Sn", "6c", 0, 0, 0.1995], ["Sn", "6c", 0, 0, 0.3739]], "relaxed_in": "r²SCAN", "starting_structure": "a calculated one from the Alexandria database"}, "values": {"sites": {"Ni": {"Vzz_1e21_V_per_m2": -3.75, "asymmetry": 0.0, "Vzz_axis": "along c (towards a neighbouring Pd)", "isotope": "61Ni", "quadrupole_coupling_size_MHz": 14.7, "highest_NQR_line_MHz": 7.35}, "Pd": {"Vzz_1e21_V_per_m2": -4.13, "asymmetry": 0.0, "isotope": "105Pd", "quadrupole_coupling_size_MHz": 66.0, "highest_NQR_line_MHz": 19.8}, "Sn1": {"Vzz_1e21_V_per_m2": 4.91, "asymmetry": 0.0}, "Sn2": {"Vzz_1e21_V_per_m2": 13.2, "asymmetry": 0.0}}}, "ground_state": {"method": "r²SCAN", "program": "our DFT code", "energy_above_hull_meV_per_atom": 34, "magnetic_order": "none"}, "notes_on_the_results": {"notes": ["By Löwdin's projections, Ni's d orbitals hold 8.93 electrons, and dxy + dx²−y² − (dxz + dyz)/2 − dz² is +0.01, with z along the axis of Vzz. These counts move charge from anions to cations, so they compare only between sites with like neighbours, and to about 0.03 electron. A positive imbalance makes Vzz more positive, but uneven p orbitals, which aren't counted, often outweigh it.", "At Pd, Sn1 and Sn2, a coarser mesh of k-points may change the gradient by up to a quarter, or by 0.04 × 10²¹ V/m² where it is small."]}, "run_times": {"this_property": ["Our DFT code, r²SCAN single point with electric field gradients (7 atoms, 3,267 k-points): 16 s on 16 vCPUs (AMD EPYC).", "Our DFT code, r²SCAN single point with electric field gradients (7 atoms, 1,350 k-points): 20 s on 4 vCPUs (AMD EPYC).", "Our DFT code, r²SCAN single point (7 atoms, 722 k-points): 18 s on 4 vCPUs (AMD EPYC).", "Together these used 6.8 vCPU-minutes."]}}